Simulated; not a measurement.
{"material": "amorphous SiO₂/largely crystalline HfO₂ with an oxide layer of 75% Tb and 25% Ca", "family": "dipole layers between amorphous silica and largely crystalline hafnia", "design": {"dopant": "Tb", "codopant": "Ca", "share": 25}, "added_cations_1e14_per_cm2": {"Ca": 1.81, "Tb": 5.44}, "method": "Learned potentials made this structure. NEP89 quenched the two films, and PET-MAD relaxed them, and then, with every mass set to 25 u, melted the middle of the stack at 5000 K, held it at 3200 K for 4.5 ps, cooled it to 1400 K in 9 ps and then to 100 K, and relaxed it. r²SCAN in our DFT code at 500 eV (PAW, Γ point, dipole correction) then relaxed it for up to 12 steps, towards 0.12 eV/Å. Atoms tagged 0 stayed where the potentials put them, and those tagged 2 moved as one body. The undoped stacks' and crystalline oxides' values were calculated beforehand in our DFT code, with the same PAW files. A threshold shift is the vacuum step of a blank, which is the same stack with a layer of HfO₂, less this stack's. The learned potential is poor for open 4f shells, so it melted Y in place of Tb, and only the DFT relaxation tells the two apart. There Tb is trivalent, with its 4f electrons held in the core, so their levels are left out of the gap.", "check_against_measurements": "This method missed its check: for six elements, differences between mean shifts were 0.32 V off, where 0.25 was allowed and predicting no change gives 0.44. That supports a large change's direction, and not its size. The other quantities are unchecked. No measured shift was compared for Ca. No measured shift was compared for Tb.", "limits": "There is no silicon channel, gate metal or fixed charge, and the layer was put at the interface by hand. The potentials have no explicit long-range electrostatics. PET-MAD's energies favour large dipoles more than r²SCAN's do, so it probably exaggerates differences between layers. The slab's free faces can set its gap. The melt's height is fixed by an assumed volume for each oxide, which the added thickness mostly repeats.", "note": "This is one small glass. Its step scatters from glass to glass by 0.6 to 1.2 V, depending on the layer, so only the mean of many is a prediction. A state's shares are as our DFT code divides it among the atoms, and another division would give other shares.", "caution": "Some of these results are doubtful; see the notes after them.", "zero_of_the_shifts": "The blank only adds HfO₂ to HfO₂, which should shift nothing, yet its vacuum step lies 0.26 ± 0.05 V from that of the stack with no layer, for an unknown cause. So the zero of these shifts is unsure by about that much, and those from the blank were mostly more negative than the measured ones.", "threshold_shift_of_all_cells_V": {"mean": -0.544, "standard_error": 0.074, "cells": 127, "mean_from_the_stack_with_no_layer": -0.282}, "r2SCAN": {"vacuum_step_hafnia_less_silica_eV": -1.38, "slab_gap_eV": 4.342, "highest_filled_state_shares": {"O": 0.96, "Si": 0.0, "Hf": 0.04, "Tb": 0.0, "Ca": 0.0}, "lowest_empty_state_shares": {"O": 0.39, "Si": 0.0, "Hf": 0.61, "Tb": 0.0, "Ca": 0.0}, "threshold_shift_V": 0.15, "largest_force_left_eV_per_angstrom": 0.065, "dopants": {"Ca": {"effective_coordination_number": 4.93, "oxygen_bond_angstrom": 2.383, "share_of_its_oxygens_on_Si": 0.55, "share_of_its_oxygens_on_Hf": 0.55}, "Tb": {"effective_coordination_number": 4.95, "oxygen_bond_angstrom": 2.252, "share_of_its_oxygens_on_Si": 0.54, "share_of_its_oxygens_on_Hf": 0.54}}, "Si_O_Si_bridges": 41, "oxygens_on_one_Si": 14, "O_O_bonds": 0}, "structure_from_the_learned_potentials": {"cell_angstrom": [10.5, 10.5, 29.0], "elements": "O Si O O Si Si O O O O O Si O Si O Si O O Si O O O O Si Si O Si O Si O Si O O O Si Si O O Si O O O Si O Si O Si Si Si O O O Si Si O O O Si O O O O O O O Si O O O O O O O O O Hf Hf O O O O O O O O Hf O O O O O O O Hf O O O O O O Hf Hf O O O O Hf O Hf Hf O O O Hf Hf O O O O Hf O O O Hf O Hf O O O Hf Hf Hf O Hf O Hf O Hf Hf Hf Hf O O Hf Tb O O O Tb Ca Tb O Ca O O O O O O Tb Tb Tb O", "tags": "1000001100100110001011011011110010101011100100010011000011100010000010102122111222221221122212122111122111111221111212211121222222222211112211111111111111111111111", "positions_angstrom": [[8.377, 9.379, 9.552], [5.124, 1.172, 6.153], [5.323, 3.706, 8.49], [8.865, 1.651, 5.855], [7.66, 2.62, 6.374], [10.136, 1.412, 6.826], [6.884, 4.621, 16.745], [3.803, 0.483, 10.185], [8.237, 4.099, 6.122], [4.528, 6.225, 8.496], [1.687, 8.069, 12.68], [8.641, 9.618, 7.982], [7.549, 8.554, 5.131], [5.169, 0.65, 11.002], [1.147, 5.084, 11.419], [0.167, 6.698, 8.517], [8.772, 8.165, 7.28], [3.753, 8.69, 8.958], [2.861, 9.99, 9.35], [9.89, 0.076, 7.704], [9.3, 5.548, 12.239], [4.523, 3.755, 17.687], [0.75, 8.021, 7.72], [8.825, 8.828, 12.893], [1.171, 9.393, 11.915], [2.434, 0.303, 8.016], [7.178, 8.761, 10.448], [7.828, 8.145, 11.794], [2.188, 3.883, 10.9], [3.275, 4.431, 9.857], [5.025, 7.752, 8.541], [9.002, 6.321, 5.312], [6.01, 1.866, 10.267], [10.246, 2.674, 7.854], [1.328, 0.944, 14.203], [6.013, 2.256, 8.687], [10.046, 9.566, 12.064], [3.163, 4.462, 7.093], [10.22, 2.762, 9.536], [1.268, 2.792, 10.109], [6.174, 9.904, 10.941], [3.552, 1.296, 5.772], [1.809, 5.321, 6.791], [1.824, 0.155, 12.781], [9.44, 5.14, 6.34], [1.423, 5.681, 8.344], [2.34, 0.419, 6.406], [10.082, 5.403, 10.882], [8.935, 7.883, 5.672], [7.305, 10.165, 7.258], [1.647, 9.547, 10.357], [5.944, 1.969, 16.499], [4.047, 4.688, 8.485], [1.264, 8.144, 6.171], [5.156, 1.198, 7.79], [0.493, 4.634, 6.07], [6.258, 7.75, 9.601], [5.644, 3.56, 16.499], [9.382, 1.729, 10.425], [9.471, 5.82, 7.818], [0.996, 1.225, 6.001], [10.416, 8.448, 5.268], [9.279, 7.728, 13.965], [2.024, 6.709, 5.925], [6.22, 2.295, 5.662], [6.49, 9.203, 6.21], [7.465, 2.416, 7.978], [5.609, 8.139, 7.065], [10.24, 6.838, 10.061], [2.268, 9.375, 5.884], [9.608, 4.238, 9.893], [5.518, 10.246, 5.475], [4.483, 5.049, 23.819], [9.156, 6.783, 16.994], [6.968, 10.298, 22.052], [8.442, 3.299, 23.438], [8.287, 8.376, 17.841], [7.993, 0.486, 16.783], [3.307, 8.17, 19.596], [1.718, 3.295, 22.053], [4.485, 8.547, 23.816], [6.965, 3.3, 22.056], [9.69, 3.307, 21.851], [4.486, 1.548, 23.816], [3.458, 5.478, 19.704], [5.853, 5.049, 22.346], [4.443, 10.3, 21.859], [0.837, 5.087, 20.254], [7.081, 2.098, 13.818], [1.718, 6.795, 22.055], [2.043, 1.543, 23.866], [9.738, 1.551, 23.805], [9.525, 4.536, 18.45], [0.604, 5.046, 22.338], [8.086, 10.094, 19.312], [7.297, 8.55, 23.867], [2.042, 5.043, 23.868], [0.207, 1.502, 20.023], [7.317, 8.463, 16.149], [5.172, 1.472, 19.811], [7.603, 4.815, 18.644], [0.607, 8.544, 22.336], [4.439, 6.801, 21.86], [5.957, 4.964, 20.1], [1.397, 6.753, 17.794], [2.744, 10.487, 18.239], [5.265, 8.506, 16.313], [9.617, 5.147, 15.049], [5.116, 6.874, 19.604], [0.608, 1.545, 22.335], [7.298, 1.548, 23.866], [7.348, 2.853, 18.891], [10.127, 9.282, 17.925], [6.88, 1.02, 18.333], [0.582, 3.374, 19.291], [2.043, 8.547, 23.866], [5.672, 8.676, 20.287], [6.967, 6.798, 22.056], [1.72, 10.296, 22.05], [0.178, 5.33, 16.702], [4.808, 4.035, 15.191], [7.233, 6.904, 18.85], [9.736, 5.051, 23.812], [4.27, 3.547, 19.726], [9.738, 8.547, 23.807], [8.444, 6.797, 23.44], [4.438, 3.304, 21.861], [9.69, 6.8, 21.851], [7.296, 5.048, 23.869], [3.188, 3.294, 23.445], [8.444, 10.297, 23.436], [5.855, 1.548, 22.345], [9.694, 10.299, 21.851], [3.19, 10.295, 23.442], [0.608, 8.504, 20.24], [7.006, 0.583, 15.056], [5.504, 9.907, 17.972], [1.845, 6.798, 19.727], [3.19, 6.794, 23.445], [5.856, 8.549, 22.344], [4.23, 10.048, 19.585], [2.534, 2.784, 19.364], [5.286, 10.09, 15.026], [10.031, 10.159, 19.744], [3.717, 5.926, 16.002], [2.985, 3.436, 12.203], [4.772, 0.797, 12.535], [1.255, 10.284, 15.339], [7.817, 6.431, 15.186], [3.506, 9.414, 13.779], [0.461, 6.215, 13.527], [10.492, 1.736, 13.833], [2.741, 2.005, 17.079], [3.306, 8.217, 15.758], [1.682, 5.687, 15.305], [8.114, 10.136, 13.567], [5.54, 6.889, 15.064], [4.781, 6.967, 17.657], [1.054, 3.551, 17.342], [4.308, 2.608, 13.552], [8.856, 1.567, 12.512], [1.655, 9.012, 17.021], [2.651, 1.798, 14.705]]}, "structure_after_r2SCAN": {"cell_angstrom": [10.5, 10.5, 29.0], "elements": "O Si O O Si Si O O O O O Si O Si O Si O O Si O O O O Si Si O Si O Si O Si O O O Si Si O O Si O O O Si O Si O Si Si Si O O O Si Si O O O Si O O O O O O O Si O O O O O O O O O Hf Hf O O O O O O O O Hf O O O O O O O Hf O O O O O O Hf Hf O O O O Hf O Hf Hf O O O Hf Hf O O O O Hf O O O Hf O Hf O O O Hf Hf Hf O Hf O Hf O Hf Hf Hf Hf O O Hf Tb O O O Tb Ca Tb O Ca O O O O O O Tb Tb Tb O", "tags": "1000001100100110001011011011110010101011100100010011000011100010000010102122111222221221122212122111122111111221111212211121222222222211112211111111111111111111111", "positions_angstrom": [[8.383, 9.387, 9.548], [5.124, 1.172, 6.153], [5.323, 3.706, 8.49], [8.865, 1.651, 5.855], [7.66, 2.62, 6.374], [10.136, 1.412, 6.826], [7.183, 4.777, 16.638], [3.854, 0.501, 10.176], [8.237, 4.099, 6.122], [4.528, 6.225, 8.496], [1.811, 8.189, 12.659], [8.641, 9.618, 7.982], [7.549, 8.554, 5.131], [5.214, 0.677, 11.0], [1.15, 5.113, 11.384], [0.167, 6.698, 8.517], [8.772, 8.165, 7.28], [3.753, 8.69, 8.958], [2.902, 10.015, 9.343], [9.89, 0.076, 7.704], [9.33, 5.593, 12.268], [4.818, 3.992, 17.591], [0.75, 8.021, 7.72], [8.946, 8.94, 12.842], [1.282, 9.511, 11.911], [2.434, 0.303, 8.016], [7.195, 8.776, 10.452], [7.899, 8.228, 11.805], [2.188, 3.908, 10.885], [3.273, 4.45, 9.845], [5.025, 7.752, 8.541], [9.002, 6.321, 5.312], [6.042, 1.89, 10.265], [10.246, 2.674, 7.854], [1.556, 1.11, 14.162], [6.013, 2.256, 8.687], [10.156, 9.697, 12.026], [3.163, 4.462, 7.093], [10.224, 2.778, 9.52], [1.266, 2.817, 10.108], [6.18, 9.909, 10.936], [3.552, 1.296, 5.772], [1.809, 5.321, 6.791], [1.961, 0.272, 12.743], [9.44, 5.14, 6.34], [1.423, 5.681, 8.344], [2.34, 0.419, 6.406], [10.063, 5.42, 10.891], [8.935, 7.883, 5.672], [7.305, 10.165, 7.258], [1.686, 9.615, 10.34], [6.181, 2.14, 16.428], [4.047, 4.688, 8.485], [1.264, 8.144, 6.171], [5.156, 1.198, 7.79], [0.493, 4.634, 6.07], [6.259, 7.76, 9.616], [5.922, 3.74, 16.4], [9.4, 1.708, 10.36], [9.471, 5.82, 7.818], [0.996, 1.225, 6.001], [10.416, 8.448, 5.268], [9.474, 7.848, 13.883], [2.024, 6.709, 5.925], [6.22, 2.295, 5.662], [6.49, 9.203, 6.21], [7.465, 2.416, 7.978], [5.609, 8.139, 7.065], [10.226, 6.846, 10.055], [2.268, 9.375, 5.884], [9.594, 4.241, 9.916], [5.518, 10.246, 5.475], [4.844, 5.225, 23.73], [9.449, 6.936, 16.928], [7.329, 10.474, 21.963], [8.804, 3.474, 23.35], [8.584, 8.541, 17.744], [8.262, 0.642, 16.658], [3.637, 8.354, 19.536], [2.079, 3.471, 21.964], [4.846, 8.723, 23.727], [7.326, 3.475, 21.967], [10.051, 3.483, 21.762], [4.847, 1.724, 23.727], [3.807, 5.642, 19.66], [6.214, 5.225, 22.257], [4.804, 10.476, 21.77], [1.183, 5.252, 20.17], [7.227, 2.239, 13.712], [2.079, 6.971, 21.966], [2.404, 1.719, 23.777], [10.099, 1.726, 23.716], [9.842, 4.685, 18.393], [0.965, 5.221, 22.249], [8.406, 10.291, 19.217], [7.658, 8.725, 23.778], [2.404, 5.219, 23.779], [0.552, 1.658, 19.919], [7.578, 8.588, 16.077], [5.512, 1.647, 19.732], [7.925, 4.984, 18.538], [0.968, 8.72, 22.247], [4.8, 6.976, 21.772], [6.31, 5.13, 20.021], [1.748, 6.886, 17.723], [3.081, 10.68, 18.183], [5.534, 8.64, 16.239], [9.877, 5.256, 15.018], [5.458, 7.046, 19.543], [0.969, 1.72, 22.246], [7.659, 1.723, 23.777], [7.627, 3.034, 18.744], [10.421, 9.448, 17.844], [7.188, 1.18, 18.233], [0.924, 3.538, 19.213], [2.404, 8.722, 23.778], [6.024, 8.851, 20.201], [7.328, 6.974, 21.968], [2.081, 10.472, 21.961], [0.473, 5.484, 16.632], [5.073, 4.2, 15.096], [7.536, 7.07, 18.756], [10.097, 5.226, 23.723], [4.618, 3.716, 19.638], [10.099, 8.722, 23.718], [8.805, 6.972, 23.351], [4.799, 3.479, 21.772], [10.052, 6.975, 21.762], [7.657, 5.224, 23.78], [3.55, 3.47, 23.356], [8.805, 10.472, 23.348], [6.216, 1.723, 22.256], [10.055, 10.475, 21.762], [3.551, 10.47, 23.353], [0.959, 8.681, 20.143], [7.18, 0.751, 14.99], [5.82, 10.07, 17.895], [2.194, 6.958, 19.655], [3.551, 6.97, 23.356], [6.217, 8.724, 22.255], [4.567, 10.221, 19.516], [2.878, 2.974, 19.276], [5.488, 10.243, 14.985], [10.344, 10.328, 19.666], [3.951, 6.063, 16.01], [3.009, 3.485, 12.174], [4.854, 0.867, 12.532], [1.566, 10.47, 15.322], [8.05, 6.538, 15.108], [3.681, 9.549, 13.756], [0.654, 6.308, 13.446], [10.698, 1.877, 13.822], [3.045, 2.159, 16.981], [3.574, 8.354, 15.705], [1.921, 5.891, 15.209], [8.246, 10.248, 13.522], [5.768, 7.014, 15.023], [5.059, 7.157, 17.618], [1.383, 3.722, 17.263], [4.522, 2.794, 13.437], [9.046, 1.672, 12.489], [1.974, 9.179, 17.016], [2.882, 1.985, 14.614]]}, "notes_on_the_results": {"known_limit": "Where our DFT code holds a lanthanide's 4f shell in the core, it uses pslibrary's PAW files with an added f projector. That projector was set by agreement with VASP, so a repeat in VASP isn't wholly independent. "}, "run_times": ["melt and quench of 2 cells with the learned potential PET-MAD, 64 runs (163 atoms): 2,043 to 5,479 s each on 4 vCPUs (AMD EPYC, Intel Xeon).", "r²SCAN relaxation in our DFT code, 127 runs (163 atoms): 131 to 1,026 s each on 16 vCPUs (AMD EPYC, Intel Xeon).", "HSE06 single point in our DFT code, 4 runs (163 atoms): 568 to 912 s each on 16 vCPUs (AMD EPYC, Intel Xeon)."]}